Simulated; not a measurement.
{"formula": "YNiGa4", "space_group": "Cmcm", "property": "surface energy and work function", "of": {"face": "(0 1 0)", "termination": "half a plane of Ga, with Ga at 1.09 Å beneath it as cut"}, "method": {"name": "r²SCAN on a slab", "program": "dft", "known_error": "In our r²SCAN tests, work functions were 0.2 eV too low on average and up to 0.7 (37 faces of 16 crystals), and five elements' mean surface energies within 21% of measurement; compounds' are untested."}, "notes": ["The surface stress is rough: in our test on one face of a metal, it went from 0.8 to 1.9 N/m with the mesh and the thickness.", "The cut leaves half of one plane on each side, and a face that ends in a whole plane can have very different values.", "The cut breaks 22.6 Ga–Ga (2.83 to 2.85 Å) and 22.6 Y–Ga (2.89 to 3.17 Å) bonds per nm², for the two new faces together.", "The slab is bare and stoichiometric. A learned potential (PET-OMat) chose its cut and starting positions, from which r²SCAN relaxed it. A reconstruction may have been missed, and no other thickness was tried."], "structure": {"cell": {"a": 4.06, "b": 15.184, "c": 6.543}, "sites": [["Y", "4c", 0, 0.3815, 0.25], ["Ni", "4c", 0, 0.7242, 0.25], ["Ga", "4a", 0, 0, 0], ["Ga", "4c", 0, 0.5717, 0.25], ["Ga", "8f", 0, 0.1865, 0.0524]], "relaxed_in": "r²SCAN", "starting_structure": "a calculated one from the Materials Project", "slab": {"atoms": 48, "thickness_A": 15.2, "surface_cell": {"a": 6.54, "b": 8.12, "gamma": 90.0}}}, "values": {"surface_energy_J_per_m2": 1.15, "work_function_eV": 4.28, "tensile_surface_stress_averaged_over_directions_N_per_m": 1.1, "outer_atoms_move_out_from_slab_middle_A": {"Ga": -0.23}}, "ground_state": {"method": "r²SCAN", "program": "dft", "energy_above_hull_meV_per_atom": 8, "magnetic_order": "none"}, "notes_on_the_results": {"notes": ["Another cut of this face gives 1.21 J/m², as the mean of its two sides."]}, "run_times": {"this_property": ["The learned potential PET-OMat, first guess at the structure, which DFT may not use (12 atoms): 7 s on 4 vCPUs (AMD EPYC).", "The learned potential PET-OMat, screening and relaxations of candidate slabs, 3 runs (at most 112 atoms): from 43 s (1 face) to 4.2 min (14 faces) on 16 vCPUs (AMD EPYC), summing to 6.3 min.", "r²SCAN relaxation in a fixed cell, 3 runs (cell with vacuum, 5 steps): from 84 s (48 atoms, 30 k-points) to 2.0 min (72 atoms, 18 k-points) on 16 vCPUs (AMD EPYC), summing to 5.2 min.", "r²SCAN single point, 5 runs: from 50 s (24 atoms, 567 k-points) to 2.1 min (60 atoms, 42 k-points, cell with vacuum) on 16 vCPUs (AMD EPYC), summing to 6.3 min.", "r²SCAN single point (72 atoms, 36 k-points, cell with vacuum): 5 s on one H100 GPU.", "r²SCAN relaxation in a fixed cell (24 atoms, 54 k-points, cell with vacuum, 5 steps): 38 s on 16 vCPUs (AMD EPYC).", "r²SCAN single point, 2 runs: 27 s (12 atoms, 1,134 k-points) and 40 s (24 atoms, 126 k-points, cell with vacuum) on 16 vCPUs (AMD EPYC).", "Together these used 5.2 vCPU-hours and 5 s of an H100.", "These runs were for 4 cuts of its faces together."]}}